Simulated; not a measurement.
{"formula": "K2PtPaO6", "space_group": "Fm-3m", "property": "orbital make-up of the electronic states", "method": {"name": "r²SCAN, with Löwdin's projections of the states", "program": "our DFT code", "known_error": "In our tests on 61 crystals, our DFT code and VASP agreed within 0.05 eV on a centre and 1 point on a share nine times in ten, but another choice of orbitals often changes a share by 10 to 60% of itself, and typically moves a centre by 0.1 eV, or by 0.3 for an early metal's d and 0.7 for a metal's p."}, "notes": ["Our DFT code projects the states on free atoms' orbitals, made orthogonal by Löwdin's method, and our own script averages over energy, so counts and shares are approximate.", "A shell's centre is the mean energy of the middle 80% of its filled states, over all its element's atoms, and its marks are the means around their 10% and 90% points. Its count includes its share of the bonds, so a formally empty shell has one too.", "What a shell has below the lowest energy that is counted, as in the 2s bands of N, O and F, is left out, so its count can be short.", "Energies are from the Fermi level, and states are counted down to −12 eV, or −17 for K 3p. A shell may have gaps between its marks, so its centre is a mean and needn't be a level. Weight in a distant band can pull a mark far out, and the centre too.", "In reality the 5f states of Pa are much changed by spin–orbit coupling and by correlation, which are left out, so their figures are only a rough guide.", "Densities of states are of both spins, and are converged to about 5%, except beside narrow peaks and in dips. Those at the Fermi level are averaged over about 0.1 eV, so beside a steep edge they take in its tail.", "The empty d shell of K isn't projected on, though those of Ca, Sr and Ba are. So the other atoms' figures take in part of that weight, and can read up to about a fifth higher than they would beside one of those three.", "The rest of the states lies in shells that aren't named, such as most elements' outer s, or in no orbital, as between the atoms. Most metals' empty p shells aren't projected on, so their neighbours' counts and shares take in part of that weight.", "The d shell of Pa is wide enough to take in part of the neighbours' states, so its weight in the filled states and at the Fermi level can be too high.", "These states are calculated without spin–orbit coupling, which would split Pt 5d.", "The remaining notes are on the crystal's structure and ground state.", "Few compounds of Pa have been made, so a missing competing phase is likelier than usual."], "values": {"filled_shells": {"K 3p": {"electrons_per_atom": 6.0, "centre_eV": -11.88, "lower_mark_eV": -12.0, "upper_mark_eV": -11.8}, "Pt 5d": {"electrons_per_atom": 7.3, "centre_eV": -4.27, "lower_mark_eV": -6.2, "upper_mark_eV": -0.4}, "Pa 6d": {"electrons_per_atom": 1.8, "centre_eV": -3.34, "lower_mark_eV": -6.7, "upper_mark_eV": -1.4}, "Pa 5f": {"electrons_per_atom": 1.6, "centre_eV": -2.22, "lower_mark_eV": -4.6, "upper_mark_eV": -0.6}, "O 2p": {"electrons_per_atom": 4.8, "centre_eV": -2.55, "lower_mark_eV": -5.6, "upper_mark_eV": -0.7}}, "states_at_the_fermi_level_per_eV_per_atom": 0.45, "mean_states_per_eV_per_atom_in_ranges_from_the_fermi_level": {"−1.5 to 0 eV": 0.72, "−0.3 to 0 eV": 0.55, "0 to 0.3 eV": 0.33, "0 to 1.5 eV": 0.067}, "shares_at_the_fermi_level_percent": {"O 2p": 61, "Pt 5d": 34, "Pa 5f": 3, "the rest": 2}, "states_at_the_fermi_level_per_eV_per_atom_of_its_element": {"Pt 5d": 1.52, "Pa 6d": 0.014, "Pa 5f": 0.12, "O 2p": 0.46}}, "structure": {"cell": {"a": 8.253}, "sites": [["K", "8c", 0.25, 0.25, 0.25], ["Pt", "4a", 0, 0, 0], ["Pa", "4b", 0.5, 0.5, 0.5], ["O", "24e", 0.2393, 0, 0]], "relaxed_in": "r²SCAN", "starting_structure": "a calculated one from the Alexandria database"}, "ground_state": {"method": "r²SCAN", "program": "our DFT code", "energy_above_hull_meV_per_atom": 12, "magnetic_order": "none"}, "notes_on_the_results": {"notes": ["Within 1.5 eV of the Fermi level the density of states, per eV and atom and averaged over about 0.1 eV, is highest (0.95) at −0.90 eV. Within 1.5 eV of the Fermi level it is lowest (0.000) at the upper end of that range."]}, "run_times": {"this_property": ["Our DFT code, r²SCAN single point with density of states (10 atoms, 8×8×8 k-mesh, 14×14×14 k-mesh for the density of states): 49 s on 4 vCPUs (Intel Xeon)."]}}